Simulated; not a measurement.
{"formula": "Y4PdAg", "space_group": "F-43m", "property": "plasma frequency and Fermi velocity", "method": {"name": "r²SCAN", "program": "The DFT code and BoltzTraP2 26.3.1", "known_error": "In our tests on 28 metals, its plasma frequencies missed the measured ones by 13% in the median and were mostly too high, most of all in the magnets Fe and FeSn, at 1.7 and 2.6 times the measured."}, "notes": ["BoltzTraP2 interpolated the bands from 104 irreducible k-points. The sums over the Fermi surface are at 300 K, without spin–orbit coupling. The plasma frequency is Drude's, unscreened. All electrons are taken to have one mean free path λ, which isn't calculated. Correlations that make electrons heavier are left out."], "structure": {"cell": {"a": 13.578}, "sites": [["Y", "16e", 0.108, 0.108, 0.108], ["Y", "24f", 0.3155, 0, 0], ["Y", "24g", 0.5616, 0.25, 0.25], ["Pd", "16e", 0.8959, 0.8959, 0.8959], ["Ag", "16e", 0.3325, 0.3325, 0.3325]], "relaxed_in": "r²SCAN", "starting_structure": "a calculated one from the Alexandria database"}, "values": {"plasma_frequency_eV": 1.2, "rms_fermi_velocity_1e5_m_per_s": 1.32, "resistivity_times_mean_free_path_1e-16_ohm_m2": 51.6}, "ground_state": {"method": "r²SCAN", "program": "dft", "energy_above_hull_meV_per_atom": 3, "magnetic_order": "none"}, "notes_on_the_results": {"notes": ["On their own k-mesh, these sums have 0.82 states per eV and atom at the Fermi level."]}, "run_times": {"this_property": ["r²SCAN single point with band energies, 7 runs (24 atoms, 4×4×4 k-mesh): from 20 s (bands at 10 k-points) to 6.8 min (bands at 320 k-points) on 16 vCPUs, summing to 18 min.", "BoltzTraP2, band interpolation and Boltzmann transport, 4 runs (24 atoms, 13 bands): from 3 s (10 irreducible k-points) to 4 s (104 irreducible k-points) on 4 vCPUs (Intel Xeon), summing to 13 s.", "Together these used 4.8 vCPU-hours."]}}